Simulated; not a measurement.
{"formula": "Sr3WO6", "space_group": "P2_1/c", "property": "electronic permittivity and Born charges", "method": {"name": "HSE06 perturbation theory, with the ions held, on the structure from r²SCAN", "program": "dft", "known_error": "In our tests of HSE06 on 19 crystals without moments, the electronic permittivity was typically 2% from the measured one, and at worst 35% too low."}, "notes": ["Those differ slightly, which adds to the error of any difference between the runs, and can by itself fail a check.", "The indices and the reflectance, at normal incidence, hold well below the gap and above the vibrations, and the polarisability is by Clausius and Mossotti's relation. A single permittivity is a mean over directions, and the single index and the reflectance follow from the mean electronic permittivity. The principal indices are listed lowest first, and the birefringence is their spread.", "Tensors have x along a and y in the plane of a and b, and a Born tensor is that of the atom at its site's listed position, with a row for each direction of the field. An element's sites are numbered in the structure's order.", "The structure's stability wasn't tested in HSE06.", "The values leave out spin–orbit coupling.", "The remaining notes are on the crystal's structure and ground state.", "In a wide-gap oxide of Ti, V, Nb, Ta, Mo or W, the gap in r²SCAN is typically 0 to 15% below the measured edge of absorption, by our tests."], "caution": "Some of these results are doubtful; see the notes after them.", "values": {"electronic_permittivity": 3.73, "refractive_index": 1.93, "principal_refractive_indices": [1.915, 1.936, 1.94], "birefringence": 0.025, "reflectance_below_the_gap": 0.101, "electronic_polarisability_Å3_per_formula_unit": 16.8, "electronic_permittivity_tensor": [[3.74, 0, 0.04], [0, 3.75, 0], [0.04, 0, 3.69]], "born_charges_e": [{"site": "Sr1", "mean": 2.92, "tensor": [[2.84, 0.27, -0.31], [-0.13, 3.03, 0.08], [0.27, 0.18, 2.89]]}, {"site": "Sr2", "mean": 2.5, "tensor": [[2.56, 0.11, 0.13], [0.17, 2.51, 0.1], [-0.04, 0.23, 2.41]]}, {"site": "W", "mean": 7.21, "tensor": [[7.29, 0.24, 0.18], [0.18, 7.16, -0.12], [0.08, -0.04, 7.17]]}, {"site": "O1", "mean": -2.51, "tensor": [[-3.29, 1.12, -0.34], [1.08, -2.51, 0.21], [-0.38, 0.18, -1.74]]}, {"site": "O2", "mean": -2.52, "tensor": [[-2.35, -1.06, -0.39], [-1.07, -3.41, -0.6], [-0.39, -0.62, -1.81]]}, {"site": "O3", "mean": -2.52, "tensor": [[-1.98, 0.02, 0.66], [0.06, -1.69, 0.38], [0.63, 0.36, -3.89]]}]}, "structure": {"cell": {"a": 5.821, "b": 6.07, "c": 10.18, "beta": 124.89}, "sites": [["Sr", "2a", 0, 0, 0], ["Sr", "4e", 0.2314, 0.0519, 0.7454], ["W", "2d", 0.5, 0, 0.5], ["O", "4e", 0.1858, 0.1731, 0.4552], ["O", "4e", 0.2697, 0.7371, 0.4355], ["O", "4e", 0.385, 0.0467, 0.2828]], "relaxed_in": "r²SCAN", "starting_structure": "a calculated one from the Materials Project"}, "ground_state": {"method": "r²SCAN", "program": "dft", "energy_above_hull_meV_per_atom": 6, "magnetic_order": "none"}, "notes_on_the_results": {"notes": ["The field's k-mesh was a little too coarse. So HSE06's response is corrected by two thirds of the change that r²SCAN shows from that mesh to a converged one, since HSE06's electronic permittivity changed by about that share in our tests. Uncorrected, the mean electronic permittivity is 3.67.", "The remaining notes are on the crystal's structure and ground state.", "The crystal lies 6 meV per atom above another structure of this formula, one from the Materials Project in space group P1."]}, "run_times": {"this_property": ["HSE06 single point (20 atoms, 8 k-points): 15 s on 16 vCPUs (AMD EPYC).", "HSE06 DFPT permittivity and Born charges with their ground state (20 atoms, 8 k-points): 7.0 min on 16 vCPUs (AMD EPYC).", "r²SCAN DFPT permittivity and Born charges with their ground state (20 atoms, 8 k-points): 39 s on 16 vCPUs (AMD EPYC).", "r²SCAN DFPT permittivity and Born charges with their ground state (20 atoms, 36 k-points, further k-points of its own for the field's response): 24 s on 16 vCPUs (AMD EPYC).", "Together these used 2.2 vCPU-hours."]}}